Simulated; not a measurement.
{"formula": "Rb2KThF8", "space_group": "I-4m2", "property": "band gap", "method": {"name": "HSE06, without phonons or spin–orbit coupling, but for the values that name the coupling", "program": "dft", "known_error": "We have no test on such magnets, and in our tests on 44 magnetic insulators of 3d metals HSE06 missed the measured gap by 0.7 eV on average."}, "notes": ["That is with the moments along c, and is only an estimate, since a magnet's band edges may be other states in the two methods.", "Coordinates of k are in the reciprocal axes of the conventional cell.", "The remaining notes are on the crystal's structure and ground state.", "r²SCAN can choose the wrong magnetic order, or give one to a crystal that really has none."], "caution": "The crystal's structure or ground state is in some doubt; see the notes after the results.", "structure": {"cell": {"a": 6.288, "c": 11.934}, "sites": [["Rb", "2a", 0, 0, 0], ["Rb", "2c", 0, 0.5, 0.25], ["K", "2b", 0, 0, 0.5], ["Th", "2d", 0, 0.5, 0.75], ["F", "16j", 0.2113, 0.2797, 0.6387]], "relaxed_in": "r²SCAN", "starting_structure": "a calculated one from the Alexandria database"}, "values": {"band_gap_eV": 0.37, "gap_type": "direct", "valence_top_at": "zone-boundary point k = (0, 0, 1)", "conduction_bottom_at": "zone-boundary point k = (0, 0, 1)", "least_direct_gap_eV": 0.37, "band_gap_with_spin_orbit_eV": 0.36, "sizes_of_the_largest_moments_within_atomic_spheres_μB": {"F": 0.13}}, "ground_state": {"method": "r²SCAN", "program": "dft", "energy_above_hull_meV_per_atom": 74, "band_gap_eV": 0.07, "band_gap_with_spin_orbit_eV": 0.06, "magnetic_order": "ferromagnetic", "kind_of_order_is_decided_in_this_method": false}, "notes_on_the_results": {"notes": ["Both edges belong to the minority spin.", "The gap with spin–orbit coupling is HSE06's, less the 0.01 eV that the coupling takes from the gap in r²SCAN on this structure.", "The coupling changes the ground state's gap by at most a third, and on average narrows its direct gaps by under a third of the least one, so the bands are taken not to be inverted by it.", "The remaining notes are on the crystal's structure and ground state.", "The magnetic order is undecided, since a rougher run with opposed spins, which are slight within the atomic spheres, ended near or below parallel spins and wasn't followed up."]}, "run_times": {"this_property": ["HSE06 single point with band energies, 2 runs (12 atoms, 32 k-points, bands at 3 k-points, spin-polarised): 86 s to 1.7 min each on 16 vCPUs (Intel Xeon)."]}}